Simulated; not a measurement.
{"formula": "Y2MgRu2", "space_group": "C2/c", "property": "Mössbauer parameters", "of": {"nucleus": "99Ru"}, "method": {"name": "r²SCAN", "program": "dft", "known_error": "In our tests its isomer shifts missed 11 measured ones by 0.06 mm/s on average, of a range of 1.9."}, "notes": ["The parameters are for atoms at rest. Velocities are for the γ ray of 89.4 keV. The coupling is eQVzz, for the excited level's tabulated quadrupole moment Q of +231 mb (Stone, IAEA, INDC(NDS)-0833, 2021).", "The hyperfine field rests on the calculated magnetic order, leaves out its orbital and dipolar parts, which can be as large, and isn't given as a value. In our tests on two oxides, with parallel spins, it was 0.9 and 2.9 times the measured one.", "The isomer shift is against Ru metal, from the density at the nucleus by a straight line that is fitted to the measured shifts of 11 sites. Four of those are complex ions, which we calculated in salts of our own choice. We haven't compared this nucleus's calculated couplings with measured ones.", "The gradients are those of the magnetic state, whose order, uneven filling of the orbitals or slight distortion can give a site a gradient or an asymmetry that the structure's symmetry forbids."], "caution": "The crystal's structure or ground state is in some doubt; see the notes after the results.", "structure": {"cell": {"a": 9.987, "b": 5.483, "c": 8.108, "beta": 106.42}, "sites": [["Y", "8f", 0.1479, 0.1518, 0.1473], ["Mg", "4e", 0, 0.6379, 0.25], ["Ru", "8f", 0.1432, 0.3455, 0.5106]], "relaxed_in": "r²SCAN", "starting_structure": "a calculated one from the Alexandria database"}, "values": {"sites": {"Ru": {"isomer_shift_mm_per_s": 0.13, "quadrupole_coupling_mm_per_s": 0.19, "Vzz_1e21_V_per_m2": 2.44, "asymmetry": 0.56, "Vzz_axis": "at 90° to its shortest bond (to Ru)", "contact_hyperfine_field_T": null}}}, "ground_state": {"method": "r²SCAN", "program": "dft", "energy_above_hull_meV_per_atom": 54, "magnetic_order": "ferromagnetic", "kind_of_order_is_decided_in_this_method": false}, "notes_on_the_results": {"notes": ["At Ru the calculation gives a contact hyperfine field of −3.5 T, counted as positive along the crystal's net spin moment.", "By Löwdin's projections, Ru's d orbitals hold 7.65 electrons, and dxy + dx²−y² − (dxz + dyz)/2 − dz² is −0.13, with z along the axis of Vzz. These counts move charge from anions to cations, so they compare only between sites with like neighbours, and to about 0.03 electron. A positive imbalance makes Vzz more positive, but uneven p orbitals, which aren't counted, often outweigh it.", "The remaining notes are on the crystal's structure and ground state.", "Another structure of this formula, one from Alexandria in space group Immm, lies 32 meV per atom below the crystal.", "The magnetic order is undecided, since the lowest states are too close to rank with confidence. DFT often gives a metal weak moments that the real one lacks, so this one's may not be real.", "The ground state leaves out spin–orbit coupling, which is strong on Ru, and can change or remove the moments, and with them the order and any gap."]}, "run_times": {"this_property": ["r²SCAN single point with electric field gradients, 2 runs (10 atoms, spin-polarised): 1.9 min (1,008 k-points) and 2.3 min (1,920 k-points) on 16 vCPUs.", "r²SCAN single point (10 atoms, 405 k-points, spin-polarised): 43 s on 16 vCPUs (Intel Xeon).", "Together these used 79 vCPU-minutes."]}}